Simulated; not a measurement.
{"material": "amorphous SiO₂/largely crystalline HfO₂ with an oxide layer of 50% Al and 50% Na", "family": "dipole layers between amorphous silica and largely crystalline hafnia", "design": {"dopant": "Na", "codopant": "Al", "share": 50}, "added_cations_1e14_per_cm2": {"Al": 3.63, "Na": 3.63}, "method": "Learned potentials made this structure. NEP89 quenched the two films, and PET-MAD relaxed them, and then, with every mass set to 25 u, melted the middle of the stack at 5000 K, held it at 3200 K for 4.5 ps, cooled it to 1400 K in 9 ps and then to 100 K, and relaxed it. r²SCAN at 500 eV (PAW, Γ point, dipole correction) then relaxed it for up to 12 steps, towards 0.12 eV/Å. Atoms tagged 0 stayed where the potentials put them, and those tagged 2 moved as one body. The undoped stacks' and crystalline oxides' values were calculated beforehand in the DFT code, with the same PAW files. A threshold shift is the vacuum step of a blank, which is the same stack with a layer of HfO₂, less this stack's.", "check_against_measurements": "This method missed its check: for six elements, differences between mean shifts were 0.32 V off, where 0.25 was allowed and predicting no change gives 0.44. That supports a large change's direction, and not its size. The other quantities are unchecked. Measured with Al alone, in other stacks: +40 mV for each 10¹⁴/cm² (Suarez-Segovia et al., IEEE Electron Device Letters), and +0.12 V for 0.56 nm of its oxide (Zheng et al., IEEE Transactions on Electron Devices, 2022). No measured shift was compared for Na.", "limits": "There is no silicon channel, gate metal or fixed charge, and the layer was put at the interface by hand. The potentials have no explicit long-range electrostatics. PET-MAD's energies favour large dipoles more than r²SCAN's do, so it probably exaggerates differences between layers. The slab's free faces can set its gap. The melt's height is fixed by an assumed volume for each oxide, which the added thickness mostly repeats.", "note": "This is one small glass. Its step scatters from glass to glass by 0.6 to 1.2 V, depending on the layer, so only the mean of many is a prediction. A state's shares are as the DFT code divides it among the atoms, and another division would give other shares.", "zero_of_the_shifts": "The blank only adds HfO₂ to HfO₂, which should shift nothing, yet its vacuum step lies 0.26 ± 0.05 V from that of the stack with no layer, for an unknown cause. So the zero of these shifts is unsure by about that much, and those from the blank were mostly more negative than the measured ones.", "threshold_shift_of_all_cells_V": {"mean": -0.811, "standard_error": 0.077, "cells": 125, "mean_from_the_stack_with_no_layer": -0.545}, "r2SCAN": {"vacuum_step_hafnia_less_silica_eV": -1.516, "slab_gap_eV": 4.195, "highest_filled_state_shares": {"O": 0.93, "Si": 0.0, "Hf": 0.04, "Al": 0.02, "Na": 0.0}, "lowest_empty_state_shares": {"O": 0.4, "Si": 0.0, "Hf": 0.6, "Al": 0.0, "Na": 0.0}, "threshold_shift_V": -0.129, "largest_force_left_eV_per_angstrom": 0.168, "dopants": {"Al": {"effective_coordination_number": 4.1, "oxygen_bond_angstrom": 1.762, "share_of_its_oxygens_on_Si": 0.53, "share_of_its_oxygens_on_Hf": 0.53}, "Na": {"effective_coordination_number": 3.4, "oxygen_bond_angstrom": 2.373, "share_of_its_oxygens_on_Si": 0.69, "share_of_its_oxygens_on_Hf": 0.46}}, "Si_O_Si_bridges": 42, "oxygens_on_one_Si": 12, "O_O_bonds": 0}, "structure_from_the_learned_potentials": {"cell_angstrom": [10.5, 10.5, 28.0], "elements": "O O O O O O Si Si Si O O O Si O Si Si Si Si O O O O O Si O O O Si O O Si O O O Si O O O Si O O Si O O O O O Si Si O Si O O O O O Si O O Si O Si O Si Si Si O O Si O O O O Hf Hf O Hf Hf O O Hf O O O Hf O O O O O O O Hf O Hf O O O O O Hf Hf O O O Hf Hf Hf O Hf O Hf O O O Hf O Hf O O O O O Hf O O O O O Hf O O Hf O Hf O O O Hf O O Hf Hf O O Al Al O Na O Al Na O Na Al O O Na O O", "tags": "1100110000001101000110000111010110110110110000010000101110000101010101111222211212222121212221212122212221121111211212122121111222121111111122121111111111111111", "positions_angstrom": [[9.917, 7.922, 11.616], [3.705, 5.136, 10.531], [2.245, 6.961, 5.844], [9.739, 0.756, 5.057], [9.639, 1.467, 9.674], [7.156, 10.272, 9.863], [4.377, 3.445, 6.625], [8.325, 4.834, 6.405], [2.793, 5.748, 6.772], [3.972, 4.904, 5.993], [1.731, 2.239, 8.695], [9.006, 8.667, 5.385], [7.445, 9.542, 15.722], [3.607, 8.845, 13.128], [6.05, 4.673, 8.633], [8.351, 0.777, 10.492], [5.438, 9.182, 6.461], [8.047, 7.608, 6.182], [8.058, 1.578, 6.828], [3.942, 2.655, 10.797], [4.172, 7.664, 10.64], [2.16, 9.079, 7.594], [0.265, 2.458, 6.634], [9.608, 6.411, 8.416], [4.755, 3.789, 8.185], [7.012, 3.821, 9.581], [2.1, 7.006, 11.924], [10.493, 9.396, 11.328], [3.973, 8.956, 5.786], [8.449, 4.23, 11.701], [6.451, 1.424, 6.705], [7.457, 1.889, 11.259], [4.444, 6.506, 13.163], [10.213, 9.863, 7.264], [9.849, 4.773, 11.102], [0.297, 3.594, 10.496], [1.187, 9.284, 5.187], [5.681, 6.13, 9.208], [3.357, 1.197, 11.114], [9.506, 5.06, 7.518], [9.444, 5.891, 9.941], [4.222, 4.015, 11.608], [5.422, 9.258, 8.104], [1.712, 4.614, 7.244], [3.032, 2.526, 6.511], [6.487, 8.022, 6.055], [5.645, 2.652, 5.993], [4.101, 6.416, 9.591], [9.346, 2.083, 5.968], [3.34, 6.514, 8.084], [2.411, 8.58, 6.058], [6.914, 4.845, 7.252], [8.096, 8.358, 14.84], [8.411, 7.38, 7.791], [0.513, 9.458, 9.749], [9.13, 10.302, 11.495], [0.665, 2.106, 9.931], [0.404, 7.352, 8.187], [8.251, 6.157, 5.468], [1.647, 2.975, 7.266], [6.047, 0.08, 5.902], [3.574, 7.509, 12.228], [5.942, 1.275, 8.238], [7.152, 3.474, 11.143], [10.173, 9.781, 5.643], [5.639, 10.495, 9.172], [8.738, 3.546, 5.484], [4.363, 0.228, 10.172], [0.667, 8.96, 8.208], [5.844, 4.022, 11.89], [1.703, 1.275, 10.87], [3.416, 0.896, 12.69], [3.894, 9.191, 17.249], [2.072, 4.364, 21.411], [9.069, 4.358, 21.417], [0.32, 0.222, 21.119], [0.326, 6.947, 22.512], [7.227, 7.802, 18.856], [7.332, 1.006, 17.698], [7.323, 5.473, 21.132], [10.021, 8.422, 15.577], [7.323, 0.224, 21.126], [5.575, 5.804, 22.943], [0.305, 2.944, 20.928], [3.822, 1.694, 22.512], [9.074, 6.791, 19.182], [2.07, 0.554, 22.929], [5.358, 5.057, 15.403], [5.569, 2.992, 22.896], [4.004, 1.26, 17.084], [2.08, 8.247, 22.875], [3.839, 8.196, 20.924], [0.316, 1.696, 22.511], [2.093, 9.31, 19.234], [3.83, 6.949, 22.511], [9.057, 4.074, 19.321], [9.076, 8.245, 22.889], [10.133, 6.988, 16.924], [2.076, 5.808, 22.935], [2.064, 2.994, 22.878], [5.576, 9.609, 21.407], [0.308, 8.061, 18.771], [9.072, 0.549, 22.937], [3.825, 0.224, 21.117], [5.58, 8.246, 22.887], [7.279, 2.69, 18.834], [5.542, 0.07, 17.678], [5.575, 4.358, 21.42], [2.192, 10.466, 15.148], [3.785, 2.642, 18.763], [5.532, 6.752, 19.06], [5.616, 5.253, 17.347], [5.567, 0.549, 22.935], [9.503, 1.638, 18.574], [3.936, 6.543, 17.192], [7.319, 1.695, 22.519], [5.467, 1.543, 19.137], [9.071, 9.608, 21.41], [3.812, 3.96, 17.3], [9.078, 5.802, 22.941], [3.83, 2.945, 20.93], [8.905, 10.273, 16.106], [3.827, 5.471, 21.127], [2.322, 10.47, 17.13], [6.108, 10.368, 15.413], [5.609, 4.03, 19.187], [7.444, 3.952, 17.302], [9.063, 2.992, 22.895], [7.318, 2.942, 20.934], [2.074, 9.613, 21.404], [9.023, 9.402, 19.117], [0.322, 5.47, 21.126], [3.775, 7.85, 18.786], [2.161, 4.067, 19.296], [0.42, 2.975, 18.836], [1.886, 6.802, 18.601], [7.328, 6.443, 17.284], [6.984, 8.979, 17.214], [2.302, 5.277, 17.174], [2.474, 5.286, 15.219], [0.32, 8.195, 20.926], [7.328, 6.949, 22.518], [8.988, 5.376, 17.715], [7.329, 8.194, 20.929], [0.559, 7.612, 14.239], [8.904, 0.186, 17.864], [0.546, 7.023, 12.619], [0.064, 5.354, 12.398], [4.679, 8.163, 15.071], [0.522, 9.398, 17.176], [2.441, 10.105, 13.43], [1.354, 4.051, 13.67], [0.325, 4.342, 17.308], [4.625, 1.506, 14.612], [4.024, 5.225, 14.301], [3.559, 3.985, 13.075], [5.553, 9.301, 19.297], [7.759, 7.872, 10.727], [1.876, 1.627, 18.344], [1.026, 9.793, 12.467]]}, "structure_after_r2SCAN": {"cell_angstrom": [10.5, 10.5, 28.0], "elements": "O O O O O O Si Si Si O O O Si O Si Si Si Si O O O O O Si O O O Si O O Si O O O Si O O O Si O O Si O O O O O Si Si O Si O O O O O Si O O Si O Si O Si Si Si O O Si O O O O Hf Hf O Hf Hf O O Hf O O O Hf O O O O O O O Hf O Hf O O O O O Hf Hf O O O Hf Hf Hf O Hf O Hf O O O Hf O Hf O O O O O Hf O O O O O Hf O O Hf O Hf O O O Hf O O Hf Hf O O Al Al O Na O Al Na O Na Al O O Na O O", "tags": "1100110000001101000110000111010110110110110000010000101110000101010101111222211212222121212221212122212221121111211212122121111222121111111122121111111111111111", "positions_angstrom": [[9.943, 7.871, 11.66], [3.737, 5.122, 10.46], [2.245, 6.961, 5.844], [9.739, 0.756, 5.057], [9.657, 1.402, 9.678], [7.14, 10.301, 9.871], [4.377, 3.445, 6.625], [8.325, 4.834, 6.405], [2.793, 5.748, 6.772], [3.972, 4.904, 5.993], [1.731, 2.239, 8.695], [9.006, 8.667, 5.385], [7.503, 9.592, 15.314], [3.591, 8.844, 12.99], [6.05, 4.673, 8.633], [8.351, 0.747, 10.484], [5.438, 9.182, 6.461], [8.047, 7.608, 6.182], [8.058, 1.578, 6.828], [3.954, 2.605, 10.677], [4.216, 7.683, 10.561], [2.16, 9.079, 7.594], [0.265, 2.458, 6.634], [9.608, 6.411, 8.416], [4.755, 3.789, 8.185], [7.022, 3.796, 9.557], [2.114, 7.004, 11.721], [10.464, 9.348, 11.304], [3.973, 8.956, 5.786], [8.446, 4.265, 11.685], [6.451, 1.424, 6.705], [7.525, 1.892, 11.287], [4.437, 6.504, 13.035], [10.213, 9.863, 7.264], [9.876, 4.743, 11.098], [0.301, 3.506, 10.569], [1.187, 9.284, 5.187], [5.703, 6.129, 9.181], [3.372, 1.163, 11.062], [9.506, 5.06, 7.518], [9.574, 5.839, 9.927], [4.233, 3.962, 11.48], [5.422, 9.258, 8.104], [1.712, 4.614, 7.244], [3.032, 2.526, 6.511], [6.487, 8.022, 6.055], [5.645, 2.652, 5.993], [4.136, 6.421, 9.541], [9.346, 2.083, 5.968], [3.34, 6.514, 8.084], [2.411, 8.58, 6.058], [6.914, 4.845, 7.252], [8.22, 8.48, 14.354], [8.411, 7.38, 7.791], [0.501, 9.439, 9.75], [9.073, 10.222, 11.496], [0.673, 2.059, 9.927], [0.404, 7.352, 8.187], [8.251, 6.157, 5.468], [1.647, 2.975, 7.266], [6.047, 0.08, 5.902], [3.573, 7.507, 12.093], [5.942, 1.275, 8.238], [7.184, 3.466, 11.118], [10.173, 9.781, 5.643], [5.65, 10.483, 9.161], [8.738, 3.546, 5.484], [4.373, 0.174, 10.168], [0.667, 8.96, 8.208], [5.839, 3.956, 11.843], [1.728, 1.215, 10.827], [3.413, 0.905, 12.656], [3.926, 9.156, 16.897], [2.106, 4.316, 21.031], [9.103, 4.31, 21.037], [0.354, 0.175, 20.739], [0.359, 6.9, 22.132], [7.268, 7.787, 18.46], [7.437, 0.868, 17.432], [7.357, 5.425, 20.752], [10.166, 8.607, 15.227], [7.357, 0.176, 20.746], [5.608, 5.756, 22.563], [0.338, 2.896, 20.548], [3.855, 1.647, 22.132], [9.109, 6.729, 18.829], [2.104, 0.507, 22.549], [5.403, 4.892, 15.092], [5.602, 2.944, 22.516], [3.996, 1.206, 16.734], [2.114, 8.2, 22.495], [3.873, 8.149, 20.544], [0.35, 1.648, 22.131], [2.14, 9.295, 18.848], [3.864, 6.902, 22.132], [9.096, 4.052, 18.939], [9.109, 8.197, 22.509], [10.065, 7.144, 16.569], [2.11, 5.76, 22.555], [2.097, 2.946, 22.498], [5.609, 9.561, 21.028], [0.275, 8.028, 18.424], [9.105, 0.501, 22.557], [3.858, 0.176, 20.737], [5.614, 8.198, 22.507], [7.366, 2.607, 18.456], [5.601, 0.037, 17.274], [5.608, 4.311, 21.04], [1.931, 10.293, 15.01], [3.837, 2.603, 18.406], [5.582, 6.716, 18.701], [5.674, 5.178, 17.02], [5.6, 0.501, 22.555], [9.576, 1.623, 18.184], [3.998, 6.499, 16.832], [7.353, 1.648, 22.139], [5.522, 1.512, 18.722], [9.104, 9.561, 21.03], [3.85, 3.914, 16.957], [9.112, 5.754, 22.561], [3.863, 2.897, 20.551], [8.92, 10.368, 15.69], [3.861, 5.424, 20.747], [2.334, 10.44, 16.954], [6.156, 10.426, 15.041], [5.658, 3.982, 18.824], [7.508, 3.884, 16.937], [9.096, 2.945, 22.515], [7.351, 2.894, 20.554], [2.107, 9.565, 21.024], [8.994, 9.346, 18.789], [0.355, 5.422, 20.746], [3.84, 7.811, 18.415], [2.191, 4.08, 18.913], [0.443, 2.985, 18.476], [1.904, 6.828, 18.206], [7.353, 6.397, 16.912], [7.014, 8.909, 16.747], [2.344, 5.246, 16.888], [2.455, 5.23, 14.948], [0.353, 8.147, 20.546], [7.361, 6.901, 22.138], [9.022, 5.366, 17.323], [7.363, 8.146, 20.549], [0.793, 7.6, 14.12], [9.094, 0.114, 17.483], [0.636, 6.934, 12.542], [0.105, 5.29, 12.409], [4.587, 8.077, 14.919], [0.344, 9.589, 17.02], [2.422, 10.084, 13.327], [1.361, 3.822, 13.52], [0.352, 4.364, 16.936], [4.808, 1.808, 14.324], [4.016, 5.166, 14.094], [3.539, 3.908, 12.924], [5.61, 9.258, 18.896], [7.731, 8.206, 12.118], [1.92, 1.628, 18.079], [0.961, 9.836, 12.439]]}, "run_times": ["melt and quench of 2 cells with the learned potential PET-MAD, 64 runs (160 atoms): 2,497 to 6,176 s each on 4 vCPUs (AMD EPYC, Intel Xeon).", "r²SCAN relaxation, 125 runs (160 atoms): 102 to 936 s each on 16 vCPUs (AMD EPYC, Intel Xeon).", "HSE06 single point, 4 runs (160 atoms): 386 to 855 s each on 16 vCPUs (AMD EPYC, Intel Xeon)."]}